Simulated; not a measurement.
{"formula": "BaScSe3", "space_group": "C2/m", "property": "Bader charges", "method": {"name": "r²SCAN+rVV10, with Bader's analysis of the density", "program": "our DFT code", "known_error": "In our tests on over 100 crystals, our DFT code's and VASP's mean charges of an element differed by 0.01 e in the median, and by about 0.3 e at most, in perchlorates, where our DFT code's match a calculation with all the electrons."}, "notes": ["Sites are numbered by element in the order of the structure's list, and are given only where an element's atoms differ by 0.05 e or more.", "A Bader charge is not an oxidation state: in a salt it's usually smaller, and in an alloy it also counts how the atoms share the space.", "Our own script averages the atoms' charges, and gives any maximum of the density on a bond between two like atoms of a non-metal or metalloid to those atoms.", "The remaining notes are on the crystal's structure and ground state.", "The gap in r²SCAN+rVV10 is typically 20 to 30% too narrow, by our tests."], "values": {"mean_charges_e": {"Ba": 1.46, "Sc": 1.78, "Se": -1.08}, "charges_of_unlike_sites_e": {"Se1": -1.3, "Se2": -1.22, "Se3": -0.73}, "mean_basin_volumes_Å3": {"Ba": 28.7, "Sc": 11.2, "Se": 35.3}}, "structure": {"cell": {"a": 13.872, "b": 5.635, "c": 7.784, "beta": 106.68}, "sites": [["Ba", "4i", 0.1118, 0, 0.349], ["Sc", "4i", 0.3442, 0, 0.0993], ["Se", "4i", 0.1518, 0, 0.9272], ["Se", "4i", 0.3489, 0, 0.4263], ["Se", "4i", 0.453, 0, 0.842]], "relaxed_in": "r²SCAN+rVV10", "starting_structure": "a calculated one from the Alexandria database"}, "ground_state": {"method": "r²SCAN+rVV10", "program": "our DFT code", "energy_above_hull_meV_per_atom": 120, "magnetic_order": "none"}, "run_times": {"this_property": ["Our DFT code, r²SCAN+rVV10 single point with Bader charges (10 atoms, 135 k-points): 12 s on 16 vCPUs (AMD EPYC)."]}}